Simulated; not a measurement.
{"material": "amorphous Sb₂₄Se₇₆", "nominal_atomic_percent": {"Sb": 24.0, "Se": 76.0}, "how_its_cells_were_made": "A learned potential (a NEP) cooled 6 melts of about 100 atoms (starting temperature 1200 K) at 0.7 K/ps, under 0.3 GPa, and another, PET-MAD, annealed them. VASP, in r²SCAN+rVV10 without spin, then relaxed each glass's atoms and volume at 0 K. The melts were cooled under a load, which was chosen to bring six trial glasses near their measured densities. So fast a quench leaves more disorder than a real glass has, and the composition may really crystallise or unmix.", "cells": 5, "density": {"method": "The volume that VASP's r²SCAN+rVV10 gave after the learned potential's quench.", "known_error": "It was about 4% under the measured density in 32 chalcogenide glasses and films.", "g_per_cm3": 4.84}, "thermal_conductivity": {"method": "Calculated by the harmonic theory of Allen and Feldman, in r²SCAN+rVV10 without spin, by our plane-wave PAW DFT code. That relaxed each cell's atoms again at its volume, to 0.003 eV/Å, and found its force constants by perturbation theory, at 300 eV and Γ. They were interpolated to 4×4×4 wavevectors. The long-ranged forces of the Born charges are left out in every cell, where the filled and empty levels at that k-point, which may be a defect's, lie within 0.5 eV, and the levels there are smeared by 0.05 eV. A mode's diffusivity sums its couplings to the others by the heat flux, and we gave that sum's delta function a Gaussian's standard deviation of 0.32 to 0.34 meV, which is four spacings of the lower half of the modes. The modes have Bose–Einstein statistics, and the structure is frozen at every temperature. Anharmonicity, the long free paths of sound waves, any electrons' heat and a film's interfaces are left out.", "known_error": "It usually reads low, and it failed its check on changes. For about 35 chalcogenide glasses and films at room temperature, it gave a median of about 0.75 of the measured value, and 0.6 to 1.15 for eight in ten. Most bulk selenides read about 0.7, as did Ge₂Sb₂Te₅, the best-measured film, while one laboratory's films and two Te-rich glasses mostly read high. It followed the changes among bulk Ge–Ga–Se glasses, but among like tellurides it did worse than assuming none. Other temperatures are unchecked, and many such glasses soften or crystallise below 600 K.", "numerical_tests": "In tests on about ten chalcogenide cells, another k-point moved the value at 300 K by up to 4%, and the recommended 500 eV by about 1% at most. Leaving out the Born charges' forces lowered it by 2 to 6%. VASP's force constants, with our own sum, gave 7% more in one cell. Twice the atoms moved GeSe₂'s by −1 ± 3%.", "cautions": ["Some of these results are doubtful; see the notes after them."], "at_300_k_w_per_m_k": 0.142, "its_standard_error_over_the_cells": 0.002, "by_cell_at_300_k_w_per_m_k": {"1": 0.145, "2": 0.14, "3": 0.147, "4": 0.137, "5": 0.141}, "thermal_diffusivity_at_300_k_mm2_per_s": 0.109, "by_temperature_w_per_m_k": {"100 K": 0.132, "150 K": 0.138, "200 K": 0.14, "250 K": 0.142, "300 K": 0.142, "400 K": 0.143, "500 K": 0.143, "600 K": 0.143}, "notes_on_the_results": {"cautions": ["In cells 1 and 5, some interpolated modes away from Γ are imaginary, and are left out."]}}, "minimum_thermal_conductivity": {"method": "Cahill and Pohl's formula, for comparison, with the speeds of sound from Voigt's averages of VASP's r²SCAN+rVV10 elastic constants. For those a learned potential proposed how the ions follow a strain.", "known_error": "It reads high. For about 35 chalcogenides, the value at 300 K was a median 1.3 times the measured one, and 1.1 to 2.1 for eight in ten. Such cells' Young's moduli average about 14% under the measured ones, so the speeds are probably a little low.", "longitudinal_and_transverse_speeds_km_per_s": [2.1, 1.11], "at_300_k_w_per_m_k": 0.24, "at_high_temperature_w_per_m_k": 0.25}, "thermodynamics": {"method": "Our harmonic sums over the same r²SCAN+rVV10 modes of our DFT code, at constant volume.", "known_error": "They weren't checked against measurements. They leave out anharmonicity, expansion, the glass transition and the configurational entropy.", "heat_capacity_j_per_g_k": {"100 K": 0.212, "150 K": 0.243, "200 K": 0.257, "250 K": 0.265, "300 K": 0.269, "400 K": 0.273, "500 K": 0.276, "600 K": 0.277}, "vibrational_entropy_at_300_k_j_per_k_and_mole_of_atoms": 45.2, "zero_point_energy_mev_per_atom": 22.5}, "vibrations": {"method": "Our sums over the same harmonic r²SCAN+rVV10 modes and Allen–Feldman diffusivities of our DFT code, with the cells pooled. A participation ratio is 1 where all atoms share a mode's energy equally.", "known_error": "They weren't checked against measurements. In four cells of various glasses, VASP's wavenumbers agreed within about 5 cm⁻¹ (root mean square). So small a cell describes the lowest band poorly, and overstates a localised mode's participation ratio.", "columns": ["per cent of the modes", "their mean diffusivity in mm²/s", "per cent of the conductivity at 300 K", "their mean participation ratio at Γ"], "by_wavenumber_per_cm": {"0 to 20": [3.5, 0.436, 14.3, 0.42], "20 to 40": [10.6, 0.263, 26.5, 0.51], "40 to 60": [12.8, 0.177, 21.4, 0.49], "60 to 80": [12.5, 0.127, 15.0, 0.45], "80 to 100": [11.0, 0.093, 9.6, 0.4], "100 to 120": [8.3, 0.064, 4.9, 0.3], "120 to 140": [4.8, 0.033, 1.4, 0.16], "140 to 160": [3.1, 0.017, 0.5, 0.1], "160 to 180": [4.9, 0.032, 1.4, 0.14], "180 to 200": [6.9, 0.035, 2.1, 0.18], "200 to 220": [8.4, 0.027, 2.0, 0.16], "220 to 240": [5.0, 0.015, 0.6, 0.11], "240 to 260": [4.5, 0.005, 0.2, 0.06], "260 to 280": [3.5, 0.003, 0.1, 0.04], "280 to 300": [0.4, 0.0, 0.0, 0.02]}}, "notes_on_the_results": {"remarks": ["One melt gave no relaxation. The relaxation stalled."]}, "run_times": ["r²SCAN+rVV10 relaxation, perturbation theory and Allen–Feldman sums in our DFT code, 5 runs (100 atoms): 930 to 1,241 s each on 16 vCPUs (AMD EPYC)."]}